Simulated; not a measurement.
{"formula": "Pd6CuSb", "space_group": "C2/m", "property": "electric field gradients and quadrupole couplings", "method": {"name": "r²SCAN", "program": "our DFT code", "known_error": "In our tests on 74 crystals, 83 quadrupole couplings of various elements lay typically 10% from the measured ones, and within 25% four times in five, though small ones can be far off."}, "notes": ["The gradients are for atoms at rest. Vzz is the tensor's principal value of largest size. A coupling is the size of eQVzz/h, for the isotope's tabulated quadrupole moment Q (Stone, IAEA, INDC(NDS)-0833, 2021). A site's number counts its element's sites in the structure's order.", "Spin–orbit coupling is left out, which can move the gradients at and beside Sb. In our tests it moved some heavy elements' by next to nothing, and Bi's in Bi₂Se₃ by over half."], "caution": "Some of these results are doubtful; see the notes after them.", "structure": {"cell": {"a": 8.469, "b": 4.088, "c": 7.935, "beta": 117.98}, "sites": [["Pd", "4i", 0.2419, 0, 0.8758], ["Pd", "4i", 0.251, 0, 0.3707], ["Pd", "4i", 0.4971, 0, 0.764], ["Cu", "2a", 0, 0, 0], ["Sb", "2c", 0, 0, 0.5]], "relaxed_in": "r²SCAN", "starting_structure": "a calculated one from the Alexandria database"}, "values": {"sites": {"Pd1": {"Vzz_1e21_V_per_m2": 4.11, "asymmetry": 0.39, "isotope": "105Pd", "quadrupole_coupling_size_MHz": 65.5, "highest_NQR_line_MHz": 19.1}, "Pd2": {"Vzz_1e21_V_per_m2": 4.97, "asymmetry": 0.72, "isotope": "105Pd", "quadrupole_coupling_size_MHz": 79.3, "highest_NQR_line_MHz": 22.0}, "Pd3": {"Vzz_1e21_V_per_m2": -3.54, "asymmetry": 0.34, "isotope": "105Pd", "quadrupole_coupling_size_MHz": 56.4, "highest_NQR_line_MHz": 16.6}, "Cu": {"Vzz_1e21_V_per_m2": 0.84, "asymmetry": 0.54, "Vzz_axis": "at 40° to its shortest bond (to Pd)", "isotope": "63Cu", "quadrupole_coupling_size_MHz": 4.48, "highest_NQR_line_MHz": 2.34}, "Sb": {"Vzz_1e21_V_per_m2": -5.88, "asymmetry": 0.4, "isotope": "121Sb", "quadrupole_coupling_size_MHz": 77.3, "highest_NQR_line_MHz": 22.5}}}, "ground_state": {"method": "r²SCAN", "program": "our DFT code", "energy_above_hull_meV_per_atom": 18, "magnetic_order": "none"}, "notes_on_the_results": {"notes": ["By Löwdin's projections, Cu's d orbitals hold 9.78 electrons, and dxy + dx²−y² − (dxz + dyz)/2 − dz² is +0.01, with z along the axis of Vzz. These counts move charge from anions to cations, so they compare only between sites with like neighbours, and to about 0.03 electron. A positive imbalance makes Vzz more positive, but uneven p orbitals, which aren't counted, often outweigh it.", "The gradient at Pd1, Pd2 and Pd3 is what is left of large parts that cancel. In our repeats of gradients over 0.3 × 10²¹ V/m² that passed our other checks, our DFT code's and VASP's sizes differed by over a quarter at 3 of 36 sites of Pd and 12 of 55 of Pt.", "At Pd1, Pd2, Pd3 and Sb, a coarser mesh of k-points may change the gradient by up to a quarter, or by 0.04 × 10²¹ V/m² where it is small."]}, "run_times": {"this_property": ["Our DFT code, r²SCAN single point with electric field gradients, 2 runs (8 atoms): 25 s (1,728 k-points) and 51 s (3,600 k-points) on 16 vCPUs (AMD EPYC).", "Our DFT code, r²SCAN single point (8 atoms, 720 k-points): 21 s on 16 vCPUs (AMD EPYC).", "Together these used 26 vCPU-minutes."]}}